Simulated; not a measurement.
{"material": "amorphous SiO₂/largely crystalline HfO₂ with an oxide layer of 50% Ce and 50% Gd", "family": "dipole layers between amorphous silica and largely crystalline hafnia", "design": {"dopant": "Ce", "codopant": "Gd", "share": 50}, "added_cations_1e14_per_cm2": {"Ce": 3.63, "Gd": 3.63}, "method": "Learned potentials made this structure. NEP89 quenched the two films, and PET-MAD relaxed them, and then, with every mass set to 25 u, melted the middle of the stack at 5000 K, held it at 3200 K for 4.5 ps, cooled it to 1400 K in 9 ps and then to 100 K, and relaxed it. r²SCAN in VASP at 420 eV (PAW, Γ point, dipole correction) then relaxed it for up to 12 steps, towards 0.12 eV/Å. Atoms tagged 0 stayed where the potentials put them, and those tagged 2 moved as one body. A threshold shift is the vacuum step of a blank, which is the same stack with a layer of HfO₂, less this stack's. The learned potential is poor for open 4f shells, so it melted Y in place of Gd, and only the DFT relaxation tells the two apart. There Gd is trivalent, with its 4f electrons held in the core, so their levels are left out of the gap. Our DFT code has no PAW file of Eu, Gd or Yb with 4f in the core, so VASP calculated these cells. The undoped ones are our DFT code's.", "check_against_measurements": "This method missed its check: for six elements, differences between mean shifts were 0.32 V off, where 0.25 was allowed and predicting no change gives 0.44. That supports a large change's direction, and not its size. The other quantities are unchecked. No measured shift was compared for Ce. Measured with Gd alone, in other stacks: about −0.35 V from a cap of unknown dose, though +0.11 V without the gate's silicon overlayer (Caraveo-Frescas et al., Applied Physics Letters, 2012).", "limits": "There is no silicon channel, gate metal or fixed charge, and the layer was put at the interface by hand. The potentials have no explicit long-range electrostatics. PET-MAD's energies favour large dipoles more than r²SCAN's do, so it probably exaggerates differences between layers. The slab's free faces can set its gap. The melt's height is fixed by an assumed volume for each oxide, which the added thickness mostly repeats.", "note": "This is one small glass. Its step scatters from glass to glass by 0.6 to 1.2 V, depending on the layer, so only the mean of many is a prediction. A state's shares are of its weight inside VASP's PAW spheres, and another division would give other shares.", "zero_of_the_shifts": "The blank only adds HfO₂ to HfO₂, which should shift nothing, yet its vacuum step lies 0.26 ± 0.05 V from that of the stack with no layer, for an unknown cause. So the zero of these shifts is unsure by about that much, and those from the blank were mostly more negative than the measured ones.", "threshold_shift_of_all_cells_V": {"mean": -0.372, "standard_error": 0.061, "cells": 125, "mean_from_the_stack_with_no_layer": -0.116}, "r2SCAN": {"vacuum_step_hafnia_less_silica_eV": -2.705, "slab_gap_eV": 1.602, "highest_filled_state_shares": {"Si": 0.0, "O": 0.89, "Hf": 0.01, "Gd": 0.05, "Ce": 0.05}, "lowest_empty_state_shares": {"Si": 0.0, "O": 0.01, "Hf": 0.0, "Gd": 0.0, "Ce": 0.99}, "threshold_shift_V": 0.4, "largest_force_left_eV_per_angstrom": 0.107, "dopants": {"Ce": {"effective_coordination_number": 5.36, "oxygen_bond_angstrom": 2.251, "share_of_its_oxygens_on_Si": 0.62, "share_of_its_oxygens_on_Hf": 0.33}, "Gd": {"effective_coordination_number": 4.71, "oxygen_bond_angstrom": 2.262, "share_of_its_oxygens_on_Si": 0.53, "share_of_its_oxygens_on_Hf": 0.37}}, "Si_O_Si_bridges": 39, "oxygens_on_one_Si": 18, "O_O_bonds": 0}, "structure_from_the_learned_potentials": {"cell_angstrom": [10.5, 10.5, 29.0], "elements": "Si O Si Si Si O O Si O O Si O O O O O Si O Si O O O O Si O Si Si O O O O Si O O O Si Si Si O O O Si Si Si Si O Si O O O O O O Si O O Si O O O O O O O O O Si O O Si O O Hf Hf O O O O Hf O Hf O O O O O O O Hf O O O O Hf Hf O O O Hf Hf O O Hf Hf O O O Hf O O O O O O O Hf Hf O Hf O O O O O O O O Hf O Hf O Hf Hf O O Hf O Hf O Hf O Hf Hf O Gd O Ce O Ce O O O O O Ce Ce Gd Gd O O Gd O O O O O", "tags": "0001010000011000011101010110001101000011101101101010110000110100111010112122212111221112112122221221222122112211222122111122111212112112212211111111111111111111111111", "positions_angstrom": [[4.517, 4.554, 6.046], [3.075, 4.313, 6.74], [4.161, 9.939, 6.064], [7.776, 6.155, 12.428], [8.043, 7.101, 6.129], [4.256, 0.732, 10.082], [4.951, 3.144, 5.39], [3.866, 0.668, 8.544], [1.1, 3.578, 8.407], [8.564, 9.489, 8.495], [5.426, 1.963, 6.407], [5.516, 1.442, 12.276], [0.189, 2.114, 12.512], [9.339, 2.092, 8.135], [1.422, 2.11, 6.299], [8.844, 5.83, 5.533], [1.598, 0.598, 6.88], [3.876, 6.972, 11.378], [4.048, 1.235, 11.618], [7.678, 9.619, 11.015], [9.036, 8.365, 6.191], [5.084, 4.68, 11.643], [6.899, 2.22, 6.973], [0.092, 2.714, 14.034], [2.257, 0.732, 8.358], [5.271, 6.208, 11.048], [8.971, 9.737, 10.099], [7.51, 6.721, 7.627], [4.508, 1.939, 7.761], [8.569, 0.456, 6.238], [10.117, 8.663, 10.604], [10.426, 7.911, 11.991], [5.689, 4.797, 7.153], [8.834, 5.009, 18.203], [2.621, 10.382, 5.844], [6.006, 6.187, 7.926], [9.541, 4.578, 6.248], [8.461, 1.982, 6.754], [2.817, 5.112, 12.895], [5.639, 6.114, 9.486], [9.762, 0.656, 10.37], [9.264, 9.726, 7.028], [3.921, 3.947, 12.557], [5.828, 5.475, 16.564], [1.624, 3.633, 6.854], [0.178, 8.861, 13.345], [9.834, 8.663, 14.77], [5.227, 0.574, 5.592], [6.485, 6.959, 11.824], [0.638, 4.596, 5.989], [3.326, 2.712, 11.721], [5.017, 7.252, 7.205], [8.37, 9.383, 14.489], [2.686, 6.713, 12.472], [9.304, 4.631, 7.882], [4.519, 5.859, 5.056], [5.155, 7.275, 5.578], [0.322, 10.137, 7.072], [7.841, 4.712, 11.694], [1.254, 7.009, 11.778], [6.736, 7.377, 5.194], [9.862, 7.075, 15.072], [4.384, 8.617, 5.157], [4.37, 9.854, 7.703], [9.127, 7.005, 12.334], [9.803, 3.298, 10.349], [9.63, 1.965, 11.299], [8.979, 3.137, 5.732], [2.775, 7.449, 13.896], [10.008, 3.449, 8.767], [3.128, 0.123, 12.332], [8.18, 1.844, 12.053], [3.659, 2.88, 22.424], [1.922, 6.469, 19.805], [8.902, 1.469, 21.939], [3.661, 1.508, 23.898], [1.912, 3.998, 22.122], [1.826, 10.293, 18.201], [0.16, 2.883, 22.42], [7.036, 0.084, 19.786], [5.415, 1.3, 19.887], [10.37, 9.374, 16.15], [5.408, 1.469, 21.938], [3.657, 6.767, 23.869], [8.985, 10.35, 18.211], [0.157, 5.323, 19.939], [7.204, 2.612, 20.268], [1.914, 9.254, 22.11], [5.387, 6.575, 19.823], [3.673, 2.557, 20.28], [7.16, 4.328, 23.943], [7.016, 1.578, 14.745], [3.656, 4.325, 23.944], [0.162, 8.138, 22.39], [5.408, 5.476, 23.508], [8.908, 3.995, 22.128], [5.414, 8.067, 18.366], [3.665, 9.564, 23.928], [8.912, 0.213, 23.516], [0.171, 9.1, 18.446], [5.407, 3.996, 22.132], [0.162, 4.328, 23.937], [7.162, 8.134, 22.395], [3.581, 3.839, 18.584], [0.159, 6.768, 23.862], [5.405, 6.723, 21.916], [1.867, 2.585, 18.384], [8.904, 6.432, 19.803], [5.417, 9.252, 22.113], [1.912, 6.727, 21.912], [1.811, 7.745, 18.214], [6.772, 9.876, 16.792], [7.157, 1.51, 23.9], [0.164, 9.565, 23.928], [0.161, 1.509, 23.889], [8.967, 1.243, 19.792], [3.664, 8.135, 22.392], [7.157, 6.768, 23.871], [7.183, 3.817, 18.585], [3.728, 5.342, 20.04], [1.454, 3.437, 14.411], [7.019, 6.605, 16.595], [8.904, 6.724, 21.913], [7.166, 9.565, 23.934], [5.388, 5.178, 18.159], [2.007, 5.096, 18.248], [0.152, 0.046, 20.011], [1.911, 5.476, 23.501], [0.174, 7.863, 20.223], [7.157, 2.882, 22.425], [0.073, 2.585, 20.211], [7.303, 9.022, 18.518], [8.909, 5.476, 23.503], [6.699, 4.074, 16.354], [7.106, 5.319, 19.986], [5.414, 0.214, 23.517], [1.915, 1.471, 21.937], [0.233, 3.949, 18.412], [8.912, 9.253, 22.111], [1.915, 0.214, 23.514], [5.462, 2.478, 18.246], [1.897, 1.16, 19.755], [3.436, 8.981, 18.278], [8.947, 7.798, 18.304], [5.705, 8.227, 15.625], [10.216, 1.473, 15.055], [3.0, 9.751, 14.255], [3.674, 3.718, 16.587], [7.077, 3.35, 13.113], [5.234, 9.344, 13.898], [0.26, 4.595, 16.48], [4.64, 6.1, 15.71], [7.412, 5.721, 13.963], [3.789, 8.952, 16.354], [8.891, 5.362, 15.729], [8.591, 0.664, 16.038], [2.406, 5.016, 15.419], [6.903, 10.344, 12.838], [3.424, 0.937, 15.187], [7.179, 7.825, 20.275], [4.982, 2.232, 15.704], [4.723, 3.558, 13.919], [3.597, 7.868, 20.201], [9.229, 3.676, 14.176], [3.889, 0.089, 19.53], [8.807, 2.481, 18.141]]}, "structure_after_r2SCAN": {"cell_angstrom": [10.5, 10.5, 29.0], "elements": "Si O Si Si Si O O Si O O Si O O O O O Si O Si O O O O Si O Si Si O O O O Si O O O Si Si Si O O O Si Si Si Si O Si O O O O O O Si O O Si O O O O O O O O O Si O O Si O O Hf Hf O O O O Hf O Hf O O O O O O O Hf O O O O Hf Hf O O O Hf Hf O O Hf Hf O O O Hf O O O O O O O Hf Hf O Hf O O O O O O O O Hf O Hf O Hf Hf O O Hf O Hf O Hf O Hf Hf O Gd O Ce O Ce O O O O O Ce Ce Gd Gd O O Gd O O O O O", "tags": "0001010000011000011101010110001101000011101101101010110000110100111010112122212111221112112122221221222122112211222122111122111212112112212211111111111111111111111111", "positions_angstrom": [[4.517, 4.554, 6.046], [3.075, 4.313, 6.74], [4.161, 9.939, 6.064], [7.73, 6.061, 12.357], [8.043, 7.101, 6.129], [4.267, 0.694, 10.077], [4.951, 3.144, 5.39], [3.866, 0.668, 8.544], [1.1, 3.578, 8.407], [8.564, 9.489, 8.495], [5.426, 1.963, 6.407], [5.418, 1.377, 12.274], [0.083, 1.937, 12.502], [9.339, 2.092, 8.135], [1.422, 2.11, 6.299], [8.844, 5.83, 5.533], [1.598, 0.598, 6.88], [3.835, 6.92, 11.36], [3.953, 1.202, 11.581], [7.709, 9.5, 10.993], [9.036, 8.365, 6.191], [5.048, 4.646, 11.632], [6.899, 2.22, 6.973], [-0.056, 2.56, 14.007], [2.257, 0.732, 8.358], [5.235, 6.173, 11.027], [8.991, 9.662, 10.072], [7.51, 6.721, 7.627], [4.508, 1.939, 7.761], [8.569, 0.456, 6.238], [10.136, 8.571, 10.549], [10.397, 7.781, 11.916], [5.689, 4.797, 7.153], [8.604, 4.66, 18.104], [2.621, 10.382, 5.844], [6.006, 6.187, 7.926], [9.541, 4.578, 6.248], [8.461, 1.982, 6.754], [2.771, 5.044, 12.89], [5.632, 6.094, 9.484], [9.787, 0.572, 10.324], [9.264, 9.726, 7.028], [3.869, 3.9, 12.519], [5.628, 5.239, 16.462], [1.624, 3.633, 6.854], [0.144, 8.699, 13.3], [9.746, 8.415, 14.683], [5.227, 0.574, 5.592], [6.44, 6.923, 11.828], [0.638, 4.596, 5.989], [3.27, 2.699, 11.638], [5.017, 7.252, 7.205], [8.288, 9.125, 14.371], [2.649, 6.632, 12.446], [9.304, 4.631, 7.882], [4.519, 5.859, 5.056], [5.155, 7.275, 5.578], [0.322, 10.137, 7.072], [7.76, 4.636, 11.596], [1.22, 6.872, 11.734], [6.736, 7.377, 5.194], [9.844, 6.826, 14.976], [4.384, 8.617, 5.157], [4.37, 9.854, 7.703], [9.096, 6.877, 12.251], [9.816, 3.247, 10.352], [9.591, 1.88, 11.231], [8.979, 3.137, 5.732], [2.749, 7.398, 13.848], [10.008, 3.449, 8.767], [2.956, 0.141, 12.26], [8.093, 1.757, 11.899], [3.415, 2.507, 22.235], [1.694, 6.145, 19.624], [8.659, 1.096, 21.75], [3.418, 1.134, 23.71], [1.668, 3.625, 21.933], [1.594, 9.966, 18.075], [-0.083, 2.51, 22.231], [6.77, -0.26, 19.552], [5.185, 0.965, 19.705], [10.244, 9.133, 16.071], [5.164, 1.096, 21.749], [3.413, 6.394, 23.681], [8.752, 9.99, 18.077], [-0.056, 5.002, 19.778], [6.956, 2.266, 20.102], [1.67, 8.881, 21.921], [5.15, 6.256, 19.653], [3.45, 2.22, 20.112], [6.916, 3.955, 23.754], [6.961, 1.355, 14.636], [3.412, 3.952, 23.756], [-0.081, 7.765, 22.202], [5.164, 5.103, 23.319], [8.664, 3.622, 21.939], [5.156, 7.77, 18.233], [3.422, 9.191, 23.74], [8.669, -0.16, 23.327], [-0.054, 8.78, 18.3], [5.164, 3.622, 21.944], [-0.082, 3.955, 23.748], [6.919, 7.761, 22.206], [3.349, 3.515, 18.427], [-0.085, 6.394, 23.673], [5.161, 6.35, 21.727], [1.634, 2.277, 18.249], [8.67, 6.098, 19.633], [5.173, 8.879, 21.924], [1.668, 6.354, 21.723], [1.591, 7.42, 18.038], [6.584, 9.549, 16.598], [6.913, 1.137, 23.711], [-0.08, 9.192, 23.74], [-0.082, 1.136, 23.701], [8.712, 0.887, 19.617], [3.42, 7.762, 22.203], [6.913, 6.395, 23.682], [6.946, 3.5, 18.444], [3.489, 5.02, 19.861], [1.292, 3.337, 14.322], [6.79, 6.395, 16.523], [8.66, 6.351, 21.724], [6.922, 9.192, 23.745], [5.166, 4.879, 18.029], [1.779, 4.777, 18.069], [-0.084, -0.27, 19.847], [1.667, 5.103, 23.312], [-0.056, 7.524, 20.056], [6.913, 2.508, 22.236], [-0.194, 2.249, 20.038], [7.075, 8.656, 18.293], [8.666, 5.102, 23.314], [6.521, 3.854, 16.232], [6.861, 4.988, 19.84], [5.171, -0.16, 23.328], [1.672, 1.098, 21.748], [0.001, 3.617, 18.293], [8.668, 8.88, 21.922], [1.671, -0.16, 23.326], [5.239, 2.175, 18.079], [1.668, 0.826, 19.586], [3.204, 8.672, 18.133], [8.751, 7.446, 18.122], [5.399, 7.972, 15.383], [10.097, 1.318, 15.034], [2.735, 9.693, 14.147], [3.481, 3.478, 16.46], [6.967, 3.205, 12.959], [5.014, 9.319, 13.779], [-0.01, 4.287, 16.396], [4.424, 5.846, 15.611], [7.335, 5.626, 13.887], [3.566, 8.779, 16.236], [8.695, 5.178, 15.658], [8.438, 0.404, 15.934], [2.157, 4.888, 15.448], [6.787, 10.188, 12.77], [3.148, 0.829, 15.186], [6.962, 7.483, 20.083], [4.85, 1.992, 15.567], [4.687, 3.434, 13.84], [3.349, 7.531, 20.043], [9.06, 3.498, 14.103], [3.654, -0.227, 19.362], [8.539, 2.129, 17.972]]}, "run_times": ["melt and quench of 2 cells with the learned potential PET-MAD, 64 runs (166 atoms): 2,301 to 6,951 s each on 4 vCPUs (AMD EPYC, Intel Xeon).", "r²SCAN relaxation in VASP, 128 runs (166 atoms): 1,410 to 22,341 s each on 16 vCPUs (AMD EPYC, Intel Xeon).", "HSE06 single point in VASP, 4 runs (166 atoms): 1,555 to 2,785 s each on 16 vCPUs (AMD EPYC, Intel Xeon)."]}